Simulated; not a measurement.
{"formula": "AgCu(BF4)2", "space_group": "P-3m1", "property": "elastic stiffness", "method": {"name": "r²SCAN, from the stresses under strains of about 1% with the atoms relaxed, at 0 K", "program": "dft", "known_error": "In our tests of r²SCAN on semiconductors and insulators without moments, the bulk modulus was typically 6% from the measured one (167 crystals), and the shear modulus 4%, mostly too high (57)."}, "notes": ["The constants are the independent ones, in Voigt's notation, with x along a and y in the plane of a and b.", "The remaining notes are on the crystal's structure and ground state.", "r²SCAN puts Cu's and Ag's filled d levels too high, so such a compound's gap is typically 1 to 2 eV too narrow, and can close."], "structure": {"cell": {"a": 5.101, "c": 7.027}, "sites": [["Ag", "1a", 0, 0, 0], ["Cu", "1b", 0, 0, 0.5], ["B", "2d", "1/3", "2/3", 0.2135], ["F", "2d", "1/3", "2/3", 0.0163], ["F", "6i", 0.1833, 0.8167, 0.2811]], "relaxed_in": "r²SCAN", "starting_structure": "a calculated one from the Alexandria database"}, "values": {"bulk_modulus_GPa": null, "shear_modulus_GPa": null, "young_modulus_GPa": null, "poisson_ratio": null, "elastically_stable": false, "elastic_constants_GPa": {"C11": 53.3, "C12": 40.6, "C13": 35.1, "C33": 48.5, "C44": -3.9, "C14": -1.3}, "density_g_per_cm3": 3.62}, "ground_state": {"method": "r²SCAN", "program": "dft", "energy_above_hull_meV_per_atom": 65, "magnetic_order": "none"}, "notes_on_the_results": {"notes": ["The crystal is mechanically unstable, and has no moduli: a strain in the proportions ε₁ = 0.1, ε₂ = −0.1, ε₄ = 1 lowers its energy."]}, "run_times": {"this_property": ["r²SCAN relaxation in a fixed cell for the elastic constants, 4 runs (12 atoms, 144 k-points, 5 steps): 10 to 15 s each on 16 vCPUs (AMD EPYC), summing to 49 s.", "r²SCAN relaxation in a fixed cell for the elastic constants (12 atoms, 144 k-points, 1 step): 13 s on 4 vCPUs (AMD EPYC).", "Together these used 14 vCPU-minutes."]}}